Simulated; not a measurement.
{"formula": "Mn7(HPO4)4(PO4)2", "space_group": "P-1", "property": "relaxed structure and formation energy", "method": {"name": "r²SCAN+U (U = 1.7 eV on Mn)", "program": "dft", "known_error": "On oxides and halides with a U in our tests, it missed measured formation enthalpies by 0.03 eV per atom and volumes by 1% on average. Its competing phases and elements may have used one too. Put on one zero, their energies agreed within 0.13 meV per atom in nine of ten, but about one magnetic run in fifty ended in another state."}, "notes": ["The hull is built from a list of measured and predicted phases of these elements, in the same method. Most of those were relaxed by a learned potential and then loosely by DFT, which in a few left the potential's cell as it was.", "The energies of the metals with a U, and of O₂, F₂ and Cl₂, each have a shift that is fitted to measured formation enthalpies.", "A label such as Mn1 counts that element's sites, in the structure's order.", "The formation energy is relative to Mn's fitted energy, H₂ molecules, black P (measured enthalpies usually start from red P or else from white P, which lies higher) and O₂'s fitted energy.", "Our list of phases has no other structure of this formula, so none was compared.", "In our tests on oxides of divalent Mn or Ni, the gap in r²SCAN with a U was mostly too narrow, by up to 1.8 eV.", "r²SCAN+U can choose the wrong magnetic order, or give one to a crystal that really has none."], "caution": "Some of these results are doubtful; see the notes after them.", "values": {"formation_energy_eV_per_atom": -2.259, "energy_above_hull_meV_per_atom": 0, "band_gap_eV": 3.71, "gap_is_direct": false, "least_direct_gap_eV": 3.93, "density_g_per_cm3": 3.51, "volume_Å3_per_atom": 11.05, "magnetic_order": "ferrimagnetic", "kind_of_order_is_decided_in_this_method": false, "net_moment_μB_per_formula_unit": 5.0, "dimensions_of_bonding": 3, "is_polar": false, "nearest_neighbours_Å": {"H–O": 1.01, "P–O": 1.52, "Mn–O": 2.1}, "neighbours": {"Mn1": "6 O (2 at 2.17, 2 at 2.21 and 2 at 2.27 Å) [MnO₆ octahedron, angles 87 to 93°]", "Mn2 and Mn4": "6 O at 2.14 to 2.32 Å [MnO₆ octahedron, angles 78 to 111°]", "Mn3": "5 O at 2.10 to 2.26 Å", "H1": "1 O at 1.04 Å, facing 1 O at 1.46 Å (O–H···O 172°)", "H2": "1 O at 1.01 Å, facing 1 O at 1.58 Å (O–H···O 179°)", "P1, P2 and P3": "4 O at 1.52 to 1.60 Å", "O1, O2, O4, O6, O7, O9, O10 and O11": "1 P at 1.52 to 1.55 Å and 2 Mn at 2.10 to 2.32 Å", "O3": "1 H at 1.46 Å (bonded to another atom), 1 P at 1.55 Å and 1 Mn at 2.17 Å (P–O–Mn 156°)", "O5 and O8": "1 H at 1.01 to 1.04 Å, 1 P at 1.59 to 1.60 Å and 1 Mn at 2.17 to 2.22 Å (P–O–Mn 134 to 148°)", "O12": "1 P at 1.52 Å and 1 Mn at 2.15 Å (P–O–Mn 138°)"}, "shortest_distances_of_other_pairs_Å": {"Mn–Mn": 3.19}, "lowest_mixture_of_other_formulas": [{"formula": "Mn2P2O7", "space_group": "C2/m", "share_of_atoms": 0.447, "formation_energy_eV_per_atom": -2.459}, {"formula": "Mn5(HPO4)2(PO4)2·4H2O", "space_group": "C2/c", "share_of_atoms": 0.317, "formation_energy_eV_per_atom": -1.94, "structure_is_from": "the Materials Project"}, {"formula": "Mn6(PO4)4·H2O", "space_group": "Cc", "share_of_atoms": 0.236, "formation_energy_eV_per_atom": -2.297, "structure_is_from": "the Materials Project"}], "energy_above_that_mixture_meV_per_atom": -3}, "measured": ["Measured at 298 K: a = 6.610 Å, b = 8.066 Å, c = 9.734 Å, α = 104.04°, β = 109.63° and γ = 101.31° (Li et al., Chemical Communications, 2010; COD 7105920). The relaxed volume is 0.3% larger. In the measured cell, the relaxed fractional coordinates put every atom but H within 0.03 Å of its measured place, and every H within 0.35 Å. A measured place of H is often rough, above all where it was found with X-rays, which hardly see H and put it too near the atom that it is bonded to.", "Measured: volume 11.02 Å³/atom (298 K, diffraction)."], "structure": {"cell": {"a": 6.622, "b": 8.063, "c": 9.748, "alpha": 104.17, "beta": 109.74, "gamma": 101.02}, "sites": [["Mn", "1a", 0, 0, 0], ["Mn", "2i", 0.0514, 0.7149, 0.513], ["Mn", "2i", 0.2815, 0.8163, 0.2821], ["Mn", "2i", 0.3876, 0.454, 0.113], ["H", "2i", 0.1808, 0.8749, 0.8099], ["H", "2i", 0.3703, 0.4217, 0.5548], ["P", "2i", 0.0828, 0.5792, 0.8259], ["P", "2i", 0.2296, 0.1419, 0.7808], ["P", "2i", 0.4157, 0.2336, 0.3759], ["O", "2i", 0.0228, 0.1655, 0.665], ["O", "2i", 0.0481, 0.5445, 0.6554], ["O", "2i", 0.1062, 0.7784, 0.9014], ["O", "2i", 0.1245, 0.5401, 0.1677], ["O", "2i", 0.2105, 0.9339, 0.7322], ["O", "2i", 0.2249, 0.185, 0.9423], ["O", "2i", 0.262, 0.0618, 0.2427], ["O", "2i", 0.2803, 0.2979, 0.476], ["O", "2i", 0.2961, 0.5346, 0.9098], ["O", "2i", 0.3849, 0.8028, 0.512], ["O", "2i", 0.4469, 0.2384, 0.7753], ["O", "2i", 0.4905, 0.3861, 0.3212]], "relaxed_in": "r²SCAN+U (U = 1.7 eV on Mn)", "before_relaxation": {"source": "a measured one from the Crystallography Open Database", "space_group": "P-1", "cell": {"a": 6.61, "b": 8.066, "c": 9.734, "alpha": 104.04, "beta": 109.63, "gamma": 101.31}, "sites": [["Mn", "1a", 0, 0, 0], ["Mn", "2i", 0.0511, 0.7176, 0.5145], ["Mn", "2i", 0.2848, 0.8174, 0.2832], ["Mn", "2i", 0.3869, 0.4536, 0.1121], ["H", "2i", 0.193, 0.899, 0.787], ["H", "2i", 0.354, 0.405, 0.546], ["P", "2i", 0.0827, 0.5772, 0.8243], ["P", "2i", 0.2274, 0.1404, 0.7796], ["P", "2i", 0.4135, 0.232, 0.3754], ["O", "2i", 0.0203, 0.1648, 0.664], ["O", "2i", 0.048, 0.5423, 0.6545], ["O", "2i", 0.1074, 0.7775, 0.8994], ["O", "2i", 0.1252, 0.54, 0.1679], ["O", "2i", 0.2091, 0.9353, 0.7311], ["O", "2i", 0.2223, 0.1853, 0.9418], ["O", "2i", 0.2621, 0.0611, 0.2404], ["O", "2i", 0.2777, 0.2954, 0.473], ["O", "2i", 0.2964, 0.5355, 0.9096], ["O", "2i", 0.3877, 0.8049, 0.5134], ["O", "2i", 0.4461, 0.2395, 0.7753], ["O", "2i", 0.4918, 0.3852, 0.321]]}}, "notes_on_the_results": {"notes": ["DFT reaches this structure both by itself and after a learned potential has taken the relaxation's first steps. No distortion of lower symmetry was looked for, except any that an order of spins or orbitals brings, so the crystal may be unstable against one.", "Through its 5 to 6 O, each Mn shares edges with 0 to 2 Mn, and corners with 0 to 4 Mn (Mn–O–Mn 109 to 115°) and 5 to 6 P. Through their 4 O, P1 and P2 each share corners with 7 Mn. Through its 4 O, P3 shares corners with 6 Mn.", "The magnetic order is undecided, since the lowest states are too close to rank with confidence.", "The gap depends on the order: in r²SCAN+U and on the same k-points, another state, with opposed spins and no net moment, has a gap that is 0.19 eV wider.", "Occupations of the d shells' natural orbitals, out of 1 for each spin, with U = 1.7 eV on Mn: Mn1, majority 1.00 × 3, 0.99 × 2 and minority 0.08, 0.07, 0.02 × 3; Mn2, majority 1.00 × 3, 0.99 × 2 and minority 0.08, 0.07, 0.02 × 3; Mn3, majority 1.00 × 2, 0.99 × 3 and minority 0.08, 0.05, 0.04, 0.02 × 2; Mn4, majority 1.00 × 3, 0.99 × 2 and minority 0.08, 0.07, 0.02 × 3.", "The band gap is indirect, from the zone-boundary point k = (−0.5, 0.5, 0.5) to Γ. Both edges of the gap belong to the majority spin. The least direct gap within one spin lies at Γ. Here k is in the reciprocal axes of the conventional cell."]}, "run_times": {"relaxation_and_ground_state": ["The learned potential PET-OMat, first guess at the structure, which DFT may not use (41 atoms): 23 s on 4 vCPUs (AMD EPYC).", "r²SCAN+U single point, 60 runs (spin-polarised): from 11 s (41 atoms, 24 k-points, light settings) to 2.0 min (82 atoms, 48 k-points) on 16 vCPUs, summing to 24 min.", "r²SCAN+U relaxation, 2 runs (41 atoms, spin-polarised): 32 s (24 k-points, 7 steps) and 35 s (18 k-points, 8 steps) on 16 vCPUs (AMD EPYC).", "r²SCAN+U single point with band energies, 2 runs (41 atoms, 96 k-points, spin-polarised): 70 s (bands at 44 k-points) and 95 s (bands at 91 k-points) on 16 vCPUs (AMD EPYC).", "Together these used 7.4 vCPU-hours."]}}